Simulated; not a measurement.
{"formula": "EuNi12B6", "space_group": "R-3m", "property": "relaxed structure and formation energy", "method": {"name": "r²SCAN", "program": "dft", "known_error": "On alloys and other crystals with few anions or none in our tests, it missed measured formation enthalpies by 0.05 eV per atom and volumes by 1.5% on average. Its competing phases and elements may have used any of our builds. Put on one zero, their energies agreed within 0.13 meV per atom in nine of ten, but about one magnetic run in fifty ended in another state."}, "notes": ["A learned potential took the relaxation's first steps, and DFT finished it. No distortion of lower symmetry was looked for, except any that an order of spins or orbitals brings, so the crystal may be unstable against one.", "The hull is built from a list of measured and predicted phases of these elements, in the same method. Most of those were relaxed by a learned potential and then loosely by DFT, which in a few left the potential's cell as it was.", "In our tests the cohesive energies of 22 transition metals missed by 0.4 eV per atom on average, and a compound carries its elements' errors in proportion.", "The states at the Fermi level are averaged over about 0.1 eV.", "A label such as Ni1 counts that element's sites, in the structure's order.", "r²SCAN puts Eu's filled 4f levels too high, which narrows the gap of a compound of divalent Eu or closes it, and its volume can be 5% too small. It also binds trivalent Eu too weakly, by about 0.6 eV for each Eu atom beyond its usual error, in our test against measurement.", "r²SCAN can choose the wrong magnetic order in a metal."], "caution": "Some of these results are doubtful; see the notes after them.", "structure": {"cell": {"a": 9.476, "c": 7.351}, "sites": [["Eu", "3a", 0, 0, 0], ["Ni", "18g", 0.3684, 0, 0.5], ["Ni", "18h", 0.0902, 0.9098, 0.3685], ["B", "18h", 0.1428, 0.8572, 0.624]], "relaxed_in": "r²SCAN", "before_relaxation": {"source": "a measured one from the Crystallography Open Database", "space_group": "R-3m", "cell": {"a": 9.551, "c": 7.408}, "sites": [["Eu", "3a", 0, 0, 0], ["Ni", "18g", 0.368, 0, 0.5], ["Ni", "18h", 0.0927, 0.9073, 0.3803], ["B", "18h", 0.1423, 0.8577, 0.6247]]}}, "values": {"formation_energy_eV_per_atom": -0.371, "energy_above_hull_meV_per_atom": 0, "cohesive_energy_eV_per_atom": 5.38, "band_gap_eV": 0.0, "states_at_fermi_level_per_eV_per_atom": 0.54, "unenhanced_sommerfeld_coefficient_mJ_per_K2_per_mol_of_atoms": 1.28, "density_g_per_cm3": 8.03, "volume_Å3_per_atom": 10.03, "magnetic_order": "antiferromagnetic", "kind_of_order_is_decided_in_this_method": false, "net_moment_μB_per_formula_unit": 0.0, "dimensions_of_bonding": 3, "is_polar": false, "nearest_neighbours_Å": {"Ni–B": 2.02, "Eu–Ni": 3.09}, "neighbours": {"Eu": "18 Ni (6 at 3.09 and 12 at 3.25 Å) and 6 B at 3.14 Å [6 more B at 3.62 Å]", "Ni1": "4 B (2 at 2.02 and 2 at 2.08 Å), 7 Ni (3 at 2.49 and 4 at 2.52 Å) and 2 Eu at 3.25 Å", "Ni2": "3 B (2 at 2.05 and 1 at 2.07 Å), 9 Ni at 2.43 to 2.56 Å and 1 Eu at 3.09 Å", "B": "7 Ni at 2.02 to 2.08 Å and 1 Eu at 3.14 Å [BNi₇Eu square antiprism]"}, "lowest_mixture_of_other_formulas": [{"formula": "Eu2Ni9B6", "space_group": "R-3c", "share_of_atoms": 0.447, "formation_energy_eV_per_atom": -0.387, "structure_is_by_analogy": true}, {"formula": "Ni3B", "space_group": "Pnma", "share_of_atoms": 0.316, "formation_energy_eV_per_atom": -0.241, "structure_is_from": "the Materials Project"}, {"formula": "Ni2B", "space_group": "I4/mcm", "share_of_atoms": 0.237, "formation_energy_eV_per_atom": -0.288, "structure_is_from": "the Materials Project"}], "energy_above_that_mixture_meV_per_atom": -53}, "measured": ["Measured at an unlisted temperature: a = 9.551 Å and c = 7.408 Å (Dopovidi Akademii Nauk Ukrains'koi RSR, Seriya A: Fiziko-Matematichni Ta Tekhnichni Nauki 43, 80, 1981; COD 1511601). The relaxed volume is 2.3% smaller. In the measured cell, the relaxed fractional coordinates put every atom within 0.10 Å of its measured place. One Ni atom's 4 nearest Ni in the measured crystal lie at a mean of 2.41 Å, and in the relaxed one the same atoms lie at a mean of 2.48 Å. Either the calculation or the measurement may be at fault, since published coordinates are often much less sure than the cell.", "Measured: density 7.84 g/cm³ (SrNi12B6 type, calculated from unit cell, X-ray diffraction).", "Measured: volume 10.27 Å³/atom (diffraction)."], "notes_on_the_results": {"notes": ["The formation energy is relative to distorted bcc Eu (antiferromagnetic in r²SCAN), ferromagnetic fcc Ni and α-rhombohedral B.", "Learned potentials relaxed some other structures of this formula and put them higher, and DFT didn't calculate them, so one may still be lower. The nearest is in space group Cmc2_1, and is estimated to lie about 5 meV per atom higher.", "The relaxed crystal is itself among the listed phases, one from the Materials Project, and the Materials Project or the COD lists a sample in its space group.", "The magnetic order is undecided, since the lowest states are too close to rank with confidence."]}, "run_times": {"relaxation_and_ground_state": ["r²SCAN single point (19 atoms, 54 k-points, spin-polarised): 23 s on 4 vCPUs (AMD EPYC).", "r²SCAN single point, 10 runs (spin-polarised): from 13 s (19 atoms, 350 k-points, light settings) to 91 s (38 atoms, 216 k-points, light settings) on 16 vCPUs, summing to 7.3 min.", "r²SCAN relaxation (19 atoms, 208 k-points, spin-polarised, 5 steps): 21 s on 16 vCPUs (AMD EPYC).", "r²SCAN single point with band energies (38 atoms, 320 k-points, bands at 101 k-points, spin-polarised): 2.0 min on 16 vCPUs (AMD EPYC).", "Together these used 2.6 vCPU-hours."]}}